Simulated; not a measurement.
{"formula": "ZrGe2", "space_group": "Cmcm", "property": "vacancy", "of": {"defect": "Ge vacancy", "site": ["Ge", "4c", 0, 0.7496, 0.25], "charge": 0}, "method": {"name": "r²SCAN supercell, relaxed in a fixed cell", "program": "dft", "known_error": "In 25 pure metals the vacancy's energy was 0.3 eV from the measured one on average and up to 1.1 eV off; no alloy or metallic compound was checked, and of magnetic compounds only two oxides, whose O vacancies were 0.3 and 0.9 eV too high."}, "notes": ["It is in a supercell of 54 atoms that repeats every 9.5 Å.", "In the compound the chemical potential of Ge is at most its element's, and wherever it is lower, the vacancy costs less by as much.", "An element's sites are numbered in the order in which the structure lists them."], "structure": {"cell": {"a": 3.815, "b": 15.235, "c": 3.77}, "sites": [["Zr", "4c", 0, 0.1062, 0.25], ["Ge", "4c", 0, 0.4425, 0.25], ["Ge", "4c", 0, 0.7496, 0.25]], "relaxed_in": "r²SCAN", "starting_structure": "a measured one from the Crystallography Open Database"}, "values": {"formation_energy_with_its_atom_put_in_its_element_eV": 0.87, "the_same_with_no_atom_moved_eV": 1.14, "element_as": "Ge (space group Fd-3m)", "change_of_net_moment_muB": 0.0}, "ground_state": {"method": "r²SCAN", "program": "dft", "energy_above_hull_meV_per_atom": 0, "magnetic_order": "none"}, "notes_on_the_results": {"notes": ["Of the sites that DFT relaxed, the cheapest is Ge2.", "Relaxing moves the nearest atoms: 4 Ge by 0.10 Å inwards on average; 4 Zr by 0.04 Å outwards on average.", "A learned potential (PET-OMat) gave DFT its first guesses, and found no other low minimum by pushing the atoms around this vacancy. Also relaxed: Ge1, 0.02 eV higher (its largest move is Ge's 0.44 Å and its tightest new contact is Ge–Ge at 3.32 Å)."]}, "run_times": {"this_property": ["The learned potential PET-OMat, relaxations of a supercell with a vacancy (53 atoms, 2 defect positions): 26 s on 16 vCPUs (Intel Xeon).", "r²SCAN relaxation in a fixed cell, 4 runs (16 k-points): from 2.6 min (53 atoms, 6 steps) to 4.8 min (53 atoms, 5 steps) on 16 vCPUs (AMD EPYC), summing to 15 min.", "r²SCAN single point, 10 runs (53 atoms): from 33 s (16 k-points) to 4.8 min (16 k-points, spin-polarised) on 16 vCPUs, summing to 27 min.", "r²SCAN single point, 2 runs (6 atoms): 5 s (144 k-points) and 19 s (1,296 k-points) on 4 vCPUs (AMD EPYC).", "Together these used 12 vCPU-hours.", "Its runs, timed or not, include those on the perfect crystal, but not any shared ones behind its element's energy."]}}